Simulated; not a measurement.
{"formula": "WZn6", "space_group": "Fm-3m", "property": "relaxed structure and formation energy", "method": {"name": "r²SCAN", "program": "dft", "known_error": "On alloys and other crystals with few anions or none in our tests, it missed measured formation enthalpies by 0.05 eV per atom and volumes by 1.5% on average. Its competing phases and elements may have used any of our builds. Put on one zero, their energies agreed within 0.13 meV per atom in nine of ten, but about one magnetic run in fifty ended in another state."}, "notes": ["A learned potential took the relaxation's first steps, and DFT finished it. No distortion of lower symmetry was looked for, except any that an order of spins or orbitals brings, so the crystal may be unstable against one.", "The values with spin–orbit coupling rest on a further run, with no atom moved and the spins started along c. All the others leave it out.", "The hull is built from a list of measured and predicted phases of these elements, in the same method. Most of those were relaxed by a learned potential and then loosely by DFT, which in a few left the potential's cell as it was.", "In our tests the cohesive energies of 22 transition metals missed by 0.4 eV per atom on average, and a compound carries its elements' errors in proportion.", "The states at the Fermi level are averaged over about 0.1 eV.", "The formation energy is relative to bcc W and hcp Zn.", "Our list of phases has no other structure of this formula, so none was compared."], "caution": "Some of these results are doubtful; see the notes after them.", "values": {"formation_energy_eV_per_atom": 0.029, "energy_above_hull_meV_per_atom": 29, "cohesive_energy_eV_per_atom": 2.37, "band_gap_eV": 0.0, "states_at_fermi_level_per_eV_per_atom": 0.37, "unenhanced_sommerfeld_coefficient_mJ_per_K2_per_mol_of_atoms": 0.87, "density_g_per_cm3": 8.67, "volume_Å3_per_atom": 15.77, "magnetic_order": "ferromagnetic", "kind_of_order_is_decided_in_this_method": false, "net_moment_μB_per_formula_unit": 0.19, "formation_energy_with_spin_orbit_eV_per_atom": 0.037, "band_gap_with_spin_orbit_eV": 0.0, "states_at_fermi_level_with_spin_orbit_per_eV_per_atom": 0.4, "dimensions_of_bonding": 3, "is_polar": false, "nearest_neighbours_Å": {"W–Zn": 2.69}, "neighbours": {"W": "12 Zn at 2.69 Å [cuboctahedron]", "Zn": "2 W at 2.69 Å and 8 Zn at 2.69 Å"}, "lowest_mixture_of_other_formulas": [{"formula": "Zn", "share_of_atoms": 0.857}, {"formula": "W", "share_of_atoms": 0.143}], "energy_above_that_mixture_meV_per_atom": 29}, "structure": {"cell": {"a": 7.615}, "sites": [["W", "4a", 0, 0, 0], ["Zn", "24d", 0, 0.25, 0.25]], "relaxed_in": "r²SCAN", "before_relaxation": {"source": "a calculated one, made by putting other elements into a structure from the Materials Project or the Crystallography Open Database and relaxing it with the learned potential PET-OMat", "space_group": "Fm-3m", "cell": {"a": 7.713}, "sites": [["W", "4a", 0, 0, 0], ["Zn", "24d", 0, 0.25, 0.25]]}}, "notes_on_the_results": {"notes": ["The relaxed crystal is itself among the listed phases, one built by analogy with a form of MoZn₆.", "The magnetic order is undecided, since the lowest states are too close to rank with confidence. DFT often gives a metal weak moments that the real one lacks, so this one's may not be real."]}, "run_times": {"relaxation_and_ground_state": ["r²SCAN single point, 9 runs: from 5 s (7 atoms, 9×9×9 k-mesh) to 38 s (14 atoms, 216 k-points, spin-polarised, light settings) on 4 vCPUs (Intel Xeon), summing to 1.7 min.", "r²SCAN single point (14 atoms, 256 k-points, spin-polarised, light settings): 5 s on 16 vCPUs (AMD EPYC).", "r²SCAN relaxation (7 atoms, 7×7×7 k-mesh, spin-polarised, 4 steps): 12 s on 4 vCPUs (Intel Xeon).", "r²SCAN single point with band energies (7 atoms, 9×9×9 k-mesh, bands at 72 k-points, spin-polarised): 19 s on 4 vCPUs (Intel Xeon).", "r²SCAN single point with density of states (7 atoms, 6×6×6 k-mesh, 12×12×12 k-mesh for the density of states, spin-polarised): 27 s on 4 vCPUs (Intel Xeon).", "r²SCAN+SOC single point with density of states (7 atoms, 6×6×6 k-mesh, 12×12×12 k-mesh for the density of states): 26 s on 16 vCPUs (Intel Xeon).", "Together these used 19 vCPU-minutes."]}}